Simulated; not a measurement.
{"formula": "Co(PF6)2", "space_group": "P-1", "property": "magnetic ground state among collinear orders", "method": {"name": "r²SCAN+U+rVV10 (U = 2.3 eV on Co)", "program": "dft", "known_error": "On oxides and halides with a U in our tests, it told rightly whether a magnet has a net moment or is an antiferromagnet in 158 of 184, missed measured ordered moments by 0.3 μB on average, and gave an order to 10 of 11 that really have none. Its competing phases and elements may have used one too. Put on one zero, their energies agreed within 0.13 meV per atom in nine of ten, but about one magnetic run in fifty ended in another state."}, "notes": ["The moments are spins alone, and a site's is that within a sphere whose radius is about 0.4 of its atom's shortest bond.", "In our tests on five chlorides and bromides, the gap in r²SCAN with a U was up to 1.5 eV too narrow. We have tested no fluoride, whose gap may be several eV too narrow."], "caution": "Some of these results are doubtful; see the notes after them.", "values": {"magnetic_order": "antiferromagnetic", "kind_of_order_is_decided_in_this_method": false, "net_moment_μB_per_formula_unit": 0.0, "site_moments_μB": {"Co": [2.67, -2.67]}, "list_of_orders": [{"order": "the ground state's order (spins opposed in none of the Co–Co pairs at 4.73 Å, all at 5.05 Å and all at 8.15 Å)", "energy_meV_per_magnetic_atom": -0.5}, {"order": "spins opposed in none of the Co–Co pairs at 4.73 Å, all at 5.05 Å and none at 8.15 Å", "energy_meV_per_magnetic_atom": -0.5}, {"order": "spins opposed in all of the Co–Co pairs at 4.73 Å, half at 5.05 Å and none at 8.15 Å", "energy_meV_per_magnetic_atom": -0.2}, {"order": "spins opposed in all of the Co–Co pairs at 4.73 Å, half at 5.05 Å and all at 8.15 Å", "energy_meV_per_magnetic_atom": -0.2}, {"order": "parallel spins", "energy_meV_per_magnetic_atom": 0}]}, "structure": {"cell": {"a": 4.726, "b": 5.056, "c": 8.152, "alpha": 74.55, "beta": 90.04, "gamma": 62.06}, "sites": [["Co", "1a", 0, 0, 0], ["P", "2i", 0.2572, 0.5054, 0.7397], ["F", "2i", 0.0053, 0.2832, 0.421], ["F", "2i", 0.0101, 0.7138, 0.8609], ["F", "2i", 0.083, 0.2781, 0.7941], ["F", "2i", 0.4234, 0.7155, 0.7155], ["F", "2i", 0.491, 0.7263, 0.0701], ["F", "2i", 0.501, 0.7253, 0.3517]], "relaxed_in": "r²SCAN+U+rVV10 (U = 2.3 eV on Co)", "starting_structure": "a guess, made by putting other elements into a known structure and scaling its cell"}, "ground_state": {"method": "r²SCAN+U+rVV10", "program": "dft", "energy_above_hull_meV_per_atom": 16}, "notes_on_the_results": {"notes": ["By their coarse meshes of k-points, the list's energies can be several meV off.", "The lowest orders that were compared lie within 1 meV per magnetic atom of each other, so in this method the crystal would order only below about 10 K, if at all, unless other pairs of spins couple more strongly.", "The magnetic order is undecided, since the lowest states are too close to rank with confidence. One of them has a net moment of 3.0 μB per formula unit, and the values are for another. Spins are parallel out to 4.73 Å, and opposed in all of the Co–Co pairs at 5.05 Å. The spins form alternating (011) layers, 4.3 Å apart.", "This is the lowest state found from nine collinear starts. The list's distances and energies, per Co, are from rougher runs with fewer k-points, on the structure relaxed from parallel spins. With the full k-points, and relaxed only where that promised a gain, this state lies 0.4 meV per Co below parallel spins. Relaxing this order promised next to no gain, so its structure is the one to which the parallel start relaxed. The list leaves out further states, from 0.0 up.", "The electrons with a U may settle in several states, and this is the lowest that a search found in this cell."]}}